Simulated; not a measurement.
{"formula": "Nb2V3Ga", "space_group": "R-3m", "property": "Bader charges", "method": {"name": "r²SCAN, with Bader's analysis of the density", "program": "our DFT code", "known_error": "In our tests on over 100 crystals, our DFT code's and VASP's mean charges of an element differed by 0.01 e in the median, and by about 0.3 e at most, in perchlorates, where our DFT code's match a calculation with all the electrons."}, "notes": ["A Bader charge is not an oxidation state: in a salt it's usually smaller, and in an alloy it also counts how the atoms share the space.", "Our own script averages the atoms' charges, and gives any maximum of the density on a bond between two like atoms of a non-metal or metalloid to those atoms.", "Electrons between the atoms, as in an electride, count as an atom's unless the density has a maximum there."], "caution": "The crystal's structure or ground state is in some doubt; see the notes after the results.", "values": {"mean_charges_e": {"Nb": 0.43, "V": 0.06, "Ga": -1.04}, "mean_basin_volumes_Å3": {"Nb": 17.1, "V": 13.1, "Ga": 16.6}}, "structure": {"cell": {"a": 4.901, "c": 13.025}, "sites": [["Nb", "6c", 0, 0, 0.3743], ["V", "9d", 0.5, 0, 0.5], ["Ga", "3a", 0, 0, 0]], "relaxed_in": "r²SCAN", "starting_structure": "a calculated one from the Alexandria database"}, "ground_state": {"method": "r²SCAN", "program": "our DFT code", "energy_above_hull_meV_per_atom": 33, "magnetic_order": "none"}, "notes_on_the_results": {"notes": ["The remaining notes are on the crystal's structure and ground state.", "Another structure of this formula, one built by analogy with a form of Nb₂V₃Fe, in space group P6_3/mmc, lies 8 meV per atom below the crystal."]}, "run_times": {"this_property": ["Our DFT code, r²SCAN single point with Bader charges (6 atoms, 1,024 k-points): 24 s on 4 vCPUs (Intel Xeon)."]}}